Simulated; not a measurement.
{"film": "amorphous In₂O₃", "defect": "one added H", "method": "Plane-wave PAW DFT in VASP 6.6.1, with the potentials In_d, Ga_d_GW, Zn, O and H, at 450 eV, in a periodic amorphous cell of about 72 metal atoms, made self-consistent at the one k-point (¼, ¼, ¼). Each run begins with a rough one in PBEsol, which in a charged cell gives a BRMIX warning, as it starts from neutral atoms. Every run is a single point at a structure that r²SCAN relaxed in our DFT code, in a cell that a learned potential had quenched. A defect's structure is a minimum from a search about one site. It needn't be the lowest there, nor its charge the stable one. The cell has one defect for about 100 O, and a uniform background cancels any charge. Its O are matched to the perfect film's by the least movement, which also names any vacant site, and a distance from the defect is from the nearest of that site and its H. The O K edge is the absorption of X-rays by one O's 1s electron, in the dipole approximation, as the mean of three polarisations. The cell is made self-consistent, without spin, with a whole 1s electron or half of one taken from that O and from the cell, in the meta-GGA r²SCAN or LAK. With that density held, the empty levels are found at four special k-points. A line's energy is its level, plus the cost in total energy of the whole hole in the same functional, plus one constant for each method, which puts crystalline ZnO's highest peak at 537.6 eV, the median of seven published spectra, which span 1.1 eV. Lines are Gaussians, 1 eV wide at half height, and there are no vibrations or excitations of a second electron. Everything is for 528 to 548 eV. The edge is where the cross-section first reaches 0.25 Mb, the mean energy is weighted by it, and a peak is a maximum that stands out by 3% of the highest. An initial-state shift is the depth of r²SCAN's 1s level with no hole, less the mean in the perfect cell. For that, the levels of the half of the atoms that lie furthest from the defect are aligned with the perfect cell's. The O is the hydroxyl's, or at a vacancy the one within 4 Å whose level the vacancy changes most, up or down. It's compared with the O at the same site of the perfect film. A film's spectrum would be the mean over all its O. The initial-state shifts aren't corrected for the charged defect's periodic images or background. In, Ga and Zn count as bonded to O within 2.65, 2.35 and 2.5 Å, and to H within 2.45, 2.2 and 2.25, and H to O within 1.3.", "film's_making": "The film is modelled by 7 cubic, periodic and stoichiometric cells of 180 atoms, with no surface and no hydrogen of their own. A learned potential cooled each from a melt, at 30 K/ps from 1,900 to 700 K, at no pressure. Most compositions were cooled more slowly, but those like this one then tend to crystallise. 5 more of this film's cells were dropped for beginning to crystallise. r²SCAN relaxed the cells to zero pressure, though a cube keeps a shear stress of about 1 GPa, and aged them: it put a vacancy (neutral, and +2) or a proton at each O, or a hydride beside each metal atom, relaxed, undid that and relaxed again, and kept any form that was over 0.04 eV lower with no O–O or metal–metal bond. A wider search can still find lower ones. A sputtered or ALD film isn't made so, and its structure may differ.", "known_errors": "At three sites in r²SCAN with a whole hole, a 3×3×3 mesh in place of the four k-points changed the cross-section by 1% on average, and moved the edge and peaks by at most 0.1 eV, though a faint peak can come or go. No larger cell was tried, and no second code has repeated a spectrum.", "lab_check": "Six measured peaks of crystalline β-Ga₂O₃, In₂O₃ and Mg(OH)₂ were compared with our nearest ones. On the scale that we had fixed beforehand, from the highest peaks of ZnO and MgO, r²SCAN's with a whole hole were 1.0 eV off on average, or 30% of the peaks' spacing, which misses our bar of 15%. That matched different peaks of MgO, so after seeing the spectra we set the scale here on ZnO alone. On it the miss is 0.5 eV (15%) with a whole hole in either functional, which is no fresh test. Half a hole does as well on the oxides, but gives no separate first peak in the hydroxide. The heights weren't checked, and we found no measured spectrum of a film like these or of a defect.", "series": "O K edges: added H atoms in amorphous In₂O₃", "cell": {"name": "cell 3, site 100", "atoms_with_no_defect": "In72 O108", "side_Å": 13.46, "film's_density_g/cm³": 6.77}, "charge": "+1", "hydrogen_is": "a hydroxyl", "atoms_within_4_Å_of_the_defect_or_described_below,_by_their_numbers_in_this_cell,_xyz_in_Å": "H 180: 0.00 0.00 0.00; O 89: 0.93 -0.32 -0.02; O 123: -1.82 0.76 0.28; In 57: 2.51 1.10 -0.06; O 100: -1.65 -1.48 -1.75; O 131: -0.22 0.49 2.78; In 50: 1.69 -2.26 -0.32; O 167: -1.54 -1.90 1.82; O 81: -1.05 1.11 -2.71; In 29: -2.25 -0.02 2.18; In 51: -2.75 0.37 -1.63; In 54: -1.74 -2.74 -0.07; In 59: 1.18 -0.99 2.90; O 141: 1.99 1.71 -2.14; O 165: 1.88 2.53 1.32; In 62: -0.39 -0.85 -3.33; In 18: -1.98 2.80 0.49; O 116: 1.70 -2.63 1.71; In 67: 0.25 2.78 -2.39; O 110: 0.16 -3.63 -0.72; O 98: 3.65 -0.44 1.02; O 118: -0.46 3.89 -0.71", "about_this_form": ["The film doesn't go back once this defect is undone, so its changes include a lasting rearrangement."], "O": "atom 89", "is": "a hydroxyl's O", "neighbours_(and_how_many_O_each_metal_has)": "In at 2.10 Å (4 O), In at 2.13 Å (5 O); H at 0.983 Å", "from_the_defect_Å": 0.98, "in_the_perfect_film": "In at 2.04 Å (4 O), In at 2.09 Å (5 O), In at 2.14 Å (4 O)", "moved_from_there_Å": 0.67, "initial-state_shift_in_r²SCAN_eV": 1.12, "of_which_the_change_from_the_perfect_film_eV": 1.13, "absorption_in_the_perfect_film": {"cross-section_in_Mb_at_every_0.5_eV_from_528_eV": {"r²SCAN, whole hole": "0.00 0.00 0.00 0.01 0.03 0.09 0.21 0.42 0.68 0.90 0.82 0.61 0.50 0.56 0.74 0.85 0.87 0.89 0.76 0.61 0.55 0.54 0.57 0.57 0.53 0.48 0.43 0.37 0.33 0.32 0.30 0.28 0.29 0.32 0.33 0.32 0.30 0.30 0.28 0.26 0.29", "r²SCAN, half a hole": "0.00 0.00 0.01 0.02 0.06 0.14 0.25 0.41 0.67 0.87 0.83 0.68 0.60 0.67 0.89 0.93 0.91 1.01 0.95 0.80 0.72 0.77 0.78 0.74 0.67 0.62 0.54 0.45 0.41 0.37 0.33 0.34 0.38 0.40 0.39 0.36 0.34 0.32 0.29 0.31 0.33", "LAK, whole hole": "0.00 0.00 0.00 0.01 0.03 0.10 0.23 0.44 0.70 0.87 0.77 0.59 0.51 0.61 0.77 0.81 0.84 0.86 0.72 0.57 0.53 0.53 0.55 0.54 0.51 0.46 0.42 0.36 0.32 0.31 0.29 0.27 0.28 0.31 0.32 0.31 0.30 0.30 0.27 0.26 0.30"}, "peaks_in_eV_(and_Mb)": {"r²SCAN, whole hole": "532.6 (0.91), 536.4 (0.89), 539.2 (0.58), 544.8 (0.33)", "r²SCAN, half a hole": "532.6 (0.88), 535.3 (0.94), 536.6 (1.02), 538.8 (0.79), 544.6 (0.40)", "LAK, whole hole": "532.5 (0.87), 536.3 (0.87), 544.8 (0.32)"}, "edge_eV": {"r²SCAN, whole hole": 531.11, "r²SCAN, half a hole": 530.98, "LAK, whole hole": 531.06}, "mean_energy_eV": {"r²SCAN, whole hole": 537.94, "r²SCAN, half a hole": 538.08, "LAK, whole hole": 537.89}}, "absorption_with_the_defect": {"cross-section_in_Mb_at_every_0.5_eV_from_528_eV": {"r²SCAN, whole hole": "0.00 0.00 0.00 0.00 0.00 0.00 0.00 0.01 0.04 0.11 0.26 0.43 0.63 0.67 0.53 0.48 0.61 0.88 1.23 1.48 1.38 1.20 0.94 0.62 0.47 0.47 0.53 0.55 0.55 0.54 0.50 0.46 0.41 0.34 0.30 0.29 0.28 0.28 0.28 0.30 0.33", "r²SCAN, half a hole": "0.00 0.00 0.00 0.00 0.00 0.00 0.01 0.02 0.07 0.16 0.27 0.45 0.65 0.65 0.50 0.41 0.45 0.55 0.73 0.86 0.96 1.21 1.40 1.27 1.00 0.84 0.76 0.73 0.75 0.74 0.70 0.62 0.52 0.42 0.38 0.36 0.34 0.34 0.34 0.36 0.38", "LAK, whole hole": "0.00 0.00 0.00 0.00 0.00 0.00 0.00 0.01 0.03 0.10 0.24 0.41 0.62 0.70 0.59 0.55 0.68 0.93 1.23 1.45 1.35 1.12 0.91 0.61 0.45 0.45 0.51 0.54 0.53 0.52 0.48 0.45 0.41 0.36 0.31 0.29 0.28 0.27 0.27 0.29 0.32"}, "peaks_in_eV_(and_Mb)": {"r²SCAN, whole hole": "534.3 (0.69), 537.6 (1.49), 541.5 (0.55)", "r²SCAN, half a hole": "534.2 (0.68), 539.0 (1.40)", "LAK, whole hole": "534.4 (0.70), 537.6 (1.46), 541.4 (0.54)"}, "edge_eV": {"r²SCAN, whole hole": 532.98, "r²SCAN, half a hole": 532.9, "LAK, whole hole": 533.04}, "mean_energy_eV": {"r²SCAN, whole hole": 539.22, "r²SCAN, half a hole": 539.81, "LAK, whole hole": 539.17}}, "change_from_the_perfect_film_eV": {"edge": {"r²SCAN, whole hole": 1.87, "r²SCAN, half a hole": 1.92, "LAK, whole hole": 1.98}, "mean energy": {"r²SCAN, whole hole": 1.28, "r²SCAN, half a hole": 1.73, "LAK, whole hole": 1.28}}, "run_times": ["r²SCAN ground state, with core levels and field gradients, in VASP, 2 runs (180 to 181 atoms): 461 to 570 s each on 16 vCPUs (AMD EPYC, Intel Xeon).", "r²SCAN single point with a core hole, and its absorption at that density, in VASP, 2 runs (180 to 181 atoms): 1,999 to 2,306 s each on 16 vCPUs (AMD EPYC, Intel Xeon).", "r²SCAN single point with half a core hole, and its absorption at that density, in VASP, 2 runs (180 to 181 atoms): 2,168 to 2,741 s each on 16 vCPUs (AMD EPYC, Intel Xeon).", "LAK single point with a core hole, and its absorption at that density, in VASP, 2 runs (180 to 181 atoms): 2,081 to 2,963 s each on 16 vCPUs (AMD EPYC).", "LAK ground state, with core levels and field gradients, in VASP, 2 runs (180 to 181 atoms): 581 to 860 s each on 16 vCPUs (Intel Xeon)."]}